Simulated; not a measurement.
{"formula": "Ca3Mg7In4", "space_group": "C2/m", "property": "plasma frequency and Fermi velocity", "method": {"name": "r²SCAN", "program": "The DFT code and BoltzTraP2 26.3.1", "known_error": "In our tests on 28 metals, its plasma frequencies missed the measured ones by 13% in the median and were mostly too high, most of all in the magnets Fe and FeSn, at 1.7 and 2.6 times the measured."}, "notes": ["BoltzTraP2 interpolated the bands from 1231 irreducible k-points. The sums over the Fermi surface are at 300 K, without spin–orbit coupling. The plasma frequency is Drude's, unscreened. All electrons are taken to have one mean free path λ, which isn't calculated. Correlations that make electrons heavier are left out."], "values": {"plasma_frequency_eV": 3.56, "rms_fermi_velocity_1e5_m_per_s": 5.56, "resistivity_times_mean_free_path_1e-16_ohm_m2": 22.8, "lowest_plasma_frequency_eV": 3.13, "highest_plasma_frequency_eV": 3.97, "resistivity_times_mean_free_path_along_best_axis_1e-16_ohm_m2": 18.5, "resistivity_times_mean_free_path_along_worst_axis_1e-16_ohm_m2": 28.2}, "structure": {"cell": {"a": 17.248, "b": 4.773, "c": 10.986, "beta": 126.38}, "sites": [["Ca", "2a", 0, 0, 0], ["Ca", "4i", 0.3006, 0, 0.2891], ["Mg", "2c", 0, 0, 0.5], ["Mg", "4i", 0.159, 0, 0.422], ["Mg", "4i", 0.3266, 0, 0.9881], ["Mg", "4i", 0.4895, 0, 0.6854], ["In", "4i", 0.1135, 0, 0.8293], ["In", "4i", 0.3406, 0, 0.737]], "relaxed_in": "r²SCAN", "starting_structure": "a calculated one from the Alexandria database"}, "ground_state": {"method": "r²SCAN", "program": "dft", "energy_above_hull_meV_per_atom": 10, "magnetic_order": "none"}, "notes_on_the_results": {"notes": ["The plasma frequency is 3.97 eV along b, 3.54 at 17° from a and 3.13 at 17° from the normal to the ab plane, with a root mean square of 3.56. On their own k-mesh, these sums have 0.41 states per eV and atom at the Fermi level.", "The resistivity times λ is 18.5 × 10⁻¹⁶ Ω m² along b, 23.8 at 12° from the normal to the bc plane and 28.2 at 12° from c, with a harmonic mean of 22.8."]}, "run_times": {"this_property": ["r²SCAN single point with band energies, 7 runs (14 atoms, 135 k-points): from 14 s (bands at 64 k-points) to 56 s (bands at 1,231 k-points) on 16 vCPUs (AMD EPYC), summing to 3.8 min.", "BoltzTraP2, band interpolation and Boltzmann transport, 4 runs (14 atoms): from 3 s (8 bands, 64 irreducible k-points) to 9 s (9 bands, 1,231 irreducible k-points) on 4 vCPUs (AMD EPYC), summing to 20 s.", "Together these used 62 vCPU-minutes."]}}